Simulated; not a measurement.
{"formula": "Ba4IrAg", "space_group": "C2/c", "property": "relaxed structure and formation energy", "method": {"name": "r²SCAN", "program": "our DFT code", "known_error": "On alloys and other crystals with few anions or none in our tests, it missed measured formation enthalpies by 0.05 eV per atom and volumes by 1.5% on average. Its competing phases and elements may have used any of our builds. Put on one zero, their energies agreed within 0.13 meV per atom in nine of ten, but about one magnetic run in fifty ended in another state."}, "notes": ["The values with spin–orbit coupling rest on a further run, with no atom moved. All the others leave it out. In our tests on six compounds, our DFT code and VASP differed by 0.01 eV per atom on average in the coupling's effect on the formation energy.", "The hull is built from a list of measured and predicted phases of these elements, in the same method. Most of those were relaxed by a learned potential and then loosely by DFT, which in a few left the potential's cell as it was.", "In our tests the cohesive energies of 22 transition metals missed by 0.4 eV per atom on average, and a compound carries its elements' errors in proportion.", "The states at the Fermi level are averaged over about 0.1 eV.", "A label such as Ba1 counts that element's sites, in the structure's order.", "The formation energy is relative to bcc Ba, fcc Ir and fcc Ag.", "Our list of phases has no other structure of this formula, so none was compared."], "values": {"formation_energy_eV_per_atom": -0.185, "energy_above_hull_meV_per_atom": 57, "cohesive_energy_eV_per_atom": 3.21, "band_gap_eV": 0.0, "states_at_fermi_level_per_eV_per_atom": 0.39, "unenhanced_sommerfeld_coefficient_mJ_per_K2_per_mol_of_atoms": 0.92, "density_g_per_cm3": 5.79, "volume_Å3_per_atom": 40.63, "magnetic_order": "none", "formation_energy_with_spin_orbit_eV_per_atom": -0.166, "band_gap_with_spin_orbit_eV": 0.0, "states_at_fermi_level_with_spin_orbit_per_eV_per_atom": 0.41, "dimensions_of_bonding": 3, "is_polar": false, "nearest_neighbours_Å": {"Ba–Ir": 2.93, "Ba–Ag": 3.48}, "neighbours": {"Ba1": "1 Ir at 2.93 Å, 2 Ag at 3.48 and 3.52 Å and 5 Ba (1 at 3.75, 2 at 3.96 and 2 at 3.97 Å) [1 more Ir at 3.90 Å]", "Ba2": "2 Ir at 3.13 and 3.46 Å, 2 Ag at 3.51 and 3.53 Å and 5 Ba (1 at 3.75, 2 at 3.96 and 2 at 3.97 Å)", "Ir": "6 Ba (2 at 2.93, 2 at 3.13 and 2 at 3.46 Å)", "Ag": "8 Ba at 3.48 to 3.53 Å [distorted cube]"}, "lowest_mixture_of_other_formulas": [{"formula": "Ba4Ir", "space_group": "Cmmm", "share_of_atoms": 0.542, "formation_energy_eV_per_atom": -0.211, "structure_is_from": "OQMD"}, {"formula": "BaAg", "space_group": "Pnma", "share_of_atoms": 0.333, "formation_energy_eV_per_atom": -0.267, "structure_is_from": "the Materials Project"}, {"formula": "Ba8Ir7", "space_group": "P-6m2", "share_of_atoms": 0.125, "formation_energy_eV_per_atom": -0.312, "structure_is_from": "our own calculations"}], "energy_above_that_mixture_meV_per_atom": 57}, "structure": {"cell": {"a": 17.268, "b": 7.829, "c": 7.864, "beta": 113.46}, "sites": [["Ba", "8f", 0.1271, 0.0351, 0.0703], ["Ba", "8f", 0.139, 0.4644, 0.6529], ["Ir", "4c", 0.25, 0.25, 0], ["Ag", "4e", 0, 0.2596, 0.25]], "relaxed_in": "r²SCAN", "before_relaxation": {"source": "a calculated one from the Alexandria database", "space_group": "C2/c", "cell": {"a": 17.477, "b": 7.899, "c": 7.923, "beta": 113.51}, "sites": [["Ba", "8f", 0.1279, 0.0285, 0.0816], ["Ba", "8f", 0.1378, 0.4695, 0.6484], ["Ir", "4c", 0.25, 0.25, 0], ["Ag", "4e", 0, 0.2581, 0.25]]}}, "notes_on_the_results": {"notes": ["DFT reaches this structure both by itself and after a learned potential has taken the relaxation's first steps. No distortion of lower symmetry was looked for, except any that an order of spins or orbitals brings, so the crystal may be unstable against one.", "No lower state came from starting with parallel spins."]}, "run_times": {"relaxation_and_ground_state": ["The learned potential PET-MAD, first guess at the structure, which DFT may not use (12 atoms): 8 s on 4 vCPUs (AMD EPYC).", "Our DFT code, r²SCAN single point, 3 runs (12 atoms): from 21 s (75 k-points, light settings) to 63 s (3×3×3 k-mesh, spin-polarised) on 4 vCPUs (Intel Xeon), summing to 2.5 min.", "Our DFT code, r²SCAN single point, 2 runs (12 atoms, 75 k-points, spin-polarised, light settings): 21 to 31 s each on 16 vCPUs (Intel Xeon).", "Our DFT code, r²SCAN relaxation, 3 runs (12 atoms): from 16 s (32 k-points, 5 steps) to 34 s (96 k-points, 7 steps) on 16 vCPUs (Intel Xeon), summing to 74 s.", "Our DFT code, r²SCAN single point with band energies (12 atoms, 96 k-points, bands at 141 k-points): 36 s on 16 vCPUs (Intel Xeon).", "Our DFT code, r²SCAN single point with density of states (12 atoms, 48 k-points, 384-point k-mesh for the density of states): 20 s on 16 vCPUs (Intel Xeon).", "Our DFT code, r²SCAN+SOC single point with density of states (12 atoms, 48 k-points, 384-point k-mesh for the density of states): 2.6 min on 16 vCPUs (Intel Xeon).", "Together these used 1.7 vCPU-hours."]}}